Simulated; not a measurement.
{"formula": "Pb2VOF6", "space_group": "C2/c", "property": "band gap", "method": {"name": "HSE06, without phonons or spin–orbit coupling, but for the values that name the coupling", "program": "dft", "known_error": "In our tests on seven magnetic oxides of Ti or V, HSE06's gap was 0.9 to 2.2 eV wider than the measured one."}, "notes": ["The least direct gap is taken within one spin.", "HSE06's band edges were sought on its k-mesh, at points where the ground state's bands lie at or near their edges, and where its own levels pointed to a narrower gap. So a place that symmetry doesn't fix is usually taken from those bands, and is only rough.", "Excitations within a partly filled d shell can absorb light far below this gap.", "That is with the moments along c, and is only an estimate, since a magnet's band edges may be other states in the two methods.", "Coordinates of k are in the reciprocal axes of the conventional cell.", "The remaining notes are on the crystal's structure and ground state.", "r²SCAN+U can choose the wrong magnetic order, or give one to a crystal that really has none.", "A U can give moments to a compound with one d electron that really has none, as it does the metal SrVO₃, and VO₂, whose ions really pair."], "caution": "The crystal's structure or ground state is in some doubt; see the notes after the results.", "structure": {"cell": {"a": 5.668, "b": 15.915, "c": 13.057, "beta": 92.11}, "sites": [["Pb", "8f", 0.2048, 0.0134, 0.127], ["Pb", "8f", 0.2247, 0.328, 0.1416], ["V", "8f", 0.2127, 0.3266, 0.5902], ["O", "8f", 0.1521, 0.1007, 0.3438], ["F", "4e", 0, 0.419, 0.25], ["F", "4e", 0, 0.9181, 0.25], ["F", "8f", 0.0418, 0.2244, 0.4901], ["F", "8f", 0.1033, 0.333, 0.8704], ["F", "8f", 0.111, 0.3929, 0.472], ["F", "8f", 0.1208, 0.0575, 0.9524], ["F", "8f", 0.2449, 0.2689, 0.3222]], "relaxed_in": "r²SCAN+U (U = 1 eV on V)", "starting_structure": "a measured one from the Crystallography Open Database"}, "values": {"band_gap_eV": 3.96, "gap_type": "indirect, but nearly direct", "valence_top_at": "zone-boundary point k = (0.5, 0.5, −0.5)", "conduction_bottom_at": "near k = (0.29, 0, −0.46)", "least_direct_gap_eV": 3.99, "least_direct_gap_at": "near k = (0.39, 0, −0.42)", "band_gap_with_spin_orbit_eV": 3.91, "sizes_of_the_largest_moments_within_atomic_spheres_μB": {"V": 0.73}}, "ground_state": {"method": "r²SCAN+U", "program": "dft", "energy_above_hull_meV_per_atom": 0, "band_gap_eV": 2.24, "band_gap_with_spin_orbit_eV": 2.19, "magnetic_order": "ferromagnetic", "kind_of_order_is_decided_in_this_method": false}, "notes_on_the_results": {"notes": ["Both edges belong to the majority spin.", "The gap with spin–orbit coupling is HSE06's, less the 0.05 eV that the coupling takes from the gap in r²SCAN+U on this structure.", "The remaining notes are on the crystal's structure and ground state.", "The magnetic order is undecided, since the lowest states are too close to rank with confidence.", "The gap depends on the order: in r²SCAN+U and on the same k-points, another state, with opposed spins and no net moment, has a gap that is 0.11 eV wider."]}, "run_times": {"this_property": ["HSE06 single point with band energies (40 atoms, 12 k-points, bands at 5 k-points, spin-polarised): 64 s on 32 vCPUs (AMD EPYC)."]}}